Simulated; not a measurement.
{"series": "AlN with 2 X on cation sites and 2 Zr on cation sites, in a cell of 48 formula units, stress-free", "what_changes": "the element X", "about": "These values are gathered from the members' own records, and the series may have further members that aren't given here. A pair of members is compared in the methods that have both. The methods disagree on it if two put it in opposite orders, each by more than any stated margin, and it's otherwise too close to tell if one is within that margin. Signs are counted likewise. A percentage is null where the mean size is within the margin. Agreement between methods doesn't show that they're right.", "quantities": [{"quantity": "the rock salt phase's energy over the wurtzite phase's, in meV per formula unit", "methods_and_checks": ["DFT, from structures that the learned potential PET-MAD proposed. Each semilocal functional has its own relaxations, and any other method is a single point on those of r²SCAN+rVV10. Rock salt's cations are always quasi-random. The nearest checks against measurements follow, for r²SCAN+rVV10. The dopant's share past which rock salt is lower than wurtzite, against where it first appears in films: 33% off on 4 values (mark 25%). This missed our marks. It's 49% against 35 to 40% in AlScN, 37% against 58% in ZnMgO, and 19% against 30% in AlCrN."], "members": [{"member": "Mg", "r²SCAN+rVV10": 272.5, "r²SCAN": 314.3, "PBEsol": 181.5, "LDA": 167.0, "HSE06": 263.5}, {"member": "Ca", "r²SCAN+rVV10": 299.5, "r²SCAN": 341.7, "PBEsol": 204.1, "LDA": 190.2, "HSE06": 292.7}, {"member": "Zn", "r²SCAN+rVV10": 314.3, "r²SCAN": 356.6, "PBEsol": 222.9, "LDA": 211.1, "HSE06": 305.3}, {"member": "Be", "r²SCAN+rVV10": 304.7, "r²SCAN": 344.7, "PBEsol": 211.6, "LDA": 199.0, "HSE06": 293.3}, {"member": "Sr", "r²SCAN+rVV10": 364.9, "r²SCAN": 406.2, "PBEsol": 264.1, "LDA": 254.5, "HSE06": 355.9}], "agreement": {"margin": 2.0, "all methods": {"on_each_member's_sign": {"agree": 5, "disagree": 0}, "on_each_pair's_order": {"agree": 9, "disagree": 0, "too_close_to_tell": 1}}, "r²SCAN against r²SCAN+rVV10": {"on_each_member's_sign": {"agree": 5, "disagree": 0}, "on_each_pair's_order": {"agree": 10, "disagree": 0}, "mean_difference": 41.5, "mean_absolute_difference_as_percent_of_the_mean_size": 13.3, "mean_absolute_difference_in_changes_between_members_as_percent_of_their_mean_size": 2.8}, "PBEsol against r²SCAN+rVV10": {"on_each_member's_sign": {"agree": 5, "disagree": 0}, "on_each_pair's_order": {"agree": 10, "disagree": 0}, "mean_difference": -94.3, "mean_absolute_difference_as_percent_of_the_mean_size": 30.3, "mean_absolute_difference_in_changes_between_members_as_percent_of_their_mean_size": 11.8}, "LDA against r²SCAN+rVV10": {"on_each_member's_sign": {"agree": 5, "disagree": 0}, "on_each_pair's_order": {"agree": 10, "disagree": 0}, "mean_difference": -107.0, "mean_absolute_difference_as_percent_of_the_mean_size": 34.3, "mean_absolute_difference_in_changes_between_members_as_percent_of_their_mean_size": 9.1}, "HSE06 against r²SCAN+rVV10": {"on_each_member's_sign": {"agree": 5, "disagree": 0}, "on_each_pair's_order": {"agree": 9, "disagree": 0, "too_close_to_tell": 1}, "mean_difference": -9.04, "mean_absolute_difference_as_percent_of_the_mean_size": 2.9, "mean_absolute_difference_in_changes_between_members_as_percent_of_their_mean_size": 4.6}}}, {"quantity": "the wurtzite phase's gap, in eV", "methods_and_checks": ["DFT, from structures that the learned potential PET-MAD proposed. Each semilocal functional has its own relaxations, and any other method is a single point on those of r²SCAN+rVV10. The gap counts a defect's level. The nearest checks against measurements follow. The HSE06 gap, against AlScN, AlBN, AlYN and ZnMgO films: 12% off on 13 values (mark 10%); the changes are 39% off; 7 of 8 go the right way. This missed our marks."], "members": [{"member": "Mg", "r²SCAN+rVV10": 4.15, "r²SCAN": 4.17, "PBEsol": 3.63, "LDA": 3.63, "HSE06": 5.0}, {"member": "Ca", "r²SCAN+rVV10": 3.83, "r²SCAN": 3.85, "PBEsol": 3.31, "LDA": 3.33, "HSE06": 4.71}, {"member": "Zn", "r²SCAN+rVV10": 3.95, "r²SCAN": 3.97, "PBEsol": 3.47, "LDA": 3.47, "HSE06": 4.84}, {"member": "Be", "r²SCAN+rVV10": 4.21, "r²SCAN": 4.22, "PBEsol": 3.68, "LDA": 3.68, "HSE06": 5.05}, {"member": "Sr", "r²SCAN+rVV10": 3.64, "r²SCAN": 3.65, "PBEsol": 3.07, "LDA": 3.15, "HSE06": 4.47}], "agreement": {"margin": 0.03, "all methods": {"on_each_member's_sign": {"agree": 5, "disagree": 0}, "on_each_pair's_order": {"agree": 10, "disagree": 0}}, "r²SCAN against r²SCAN+rVV10": {"on_each_member's_sign": {"agree": 5, "disagree": 0}, "on_each_pair's_order": {"agree": 10, "disagree": 0}, "mean_difference": 0.016, "mean_absolute_difference_as_percent_of_the_mean_size": 0.4, "mean_absolute_difference_in_changes_between_members_as_percent_of_their_mean_size": 2.1}, "PBEsol against r²SCAN+rVV10": {"on_each_member's_sign": {"agree": 5, "disagree": 0}, "on_each_pair's_order": {"agree": 10, "disagree": 0}, "mean_difference": -0.524, "mean_absolute_difference_as_percent_of_the_mean_size": 13.2, "mean_absolute_difference_in_changes_between_members_as_percent_of_their_mean_size": 13.0}, "LDA against r²SCAN+rVV10": {"on_each_member's_sign": {"agree": 5, "disagree": 0}, "on_each_pair's_order": {"agree": 10, "disagree": 0}, "mean_difference": -0.504, "mean_absolute_difference_as_percent_of_the_mean_size": 12.7, "mean_absolute_difference_in_changes_between_members_as_percent_of_their_mean_size": 8.9}, "HSE06 against r²SCAN+rVV10": {"on_each_member's_sign": {"agree": 5, "disagree": 0}, "on_each_pair's_order": {"agree": 10, "disagree": 0}, "mean_difference": 0.858, "mean_absolute_difference_as_percent_of_the_mean_size": 21.7, "mean_absolute_difference_in_changes_between_members_as_percent_of_their_mean_size": 11.0}}}, {"quantity": "the barrier to uniform reversal by the layered hexagonal structure, in meV per formula unit", "methods_and_checks": ["DFT, from structures that the learned potential PET-MAD proposed. Each semilocal functional has its own relaxations, and any other method is a single point on those of r²SCAN+rVV10. A barrier is its top over the starting state, so it leaves out the larger climb from any lower structure on the way. Barriers have no measured values. The nearest checks against measurements follow, for r²SCAN+rVV10. The steepest slope of a uniform reversal's energy against its polarisation, in stress-free cells, against alloy films' coercive fields: 4.0 times as large on 9 values (mark 50%). This missed our marks. In clamped AlScN it's 6 times. Films switch by nuclei and moving walls. That slope's relative changes, against those of coercive fields: the changes are 39% off; 12 of 14 go the right way. This met our marks."], "members": [{"member": "Mg", "r²SCAN+rVV10": 189.7, "r²SCAN": 198.3, "PBEsol": 158.0, "LDA": 156.4, "HSE06": 186.3}, {"member": "Ca", "r²SCAN+rVV10": 203.4, "r²SCAN": 212.4, "PBEsol": 167.8, "LDA": 165.9, "HSE06": 200.2}, {"member": "Zn", "r²SCAN+rVV10": 208.8, "r²SCAN": 217.8, "PBEsol": 175.6, "LDA": 174.9, "HSE06": 205.0}, {"member": "Be", "r²SCAN+rVV10": 203.8, "r²SCAN": 212.6, "PBEsol": 169.8, "LDA": 168.4, "HSE06": 199.8}, {"member": "Sr", "r²SCAN+rVV10": 239.5, "r²SCAN": 248.4, "PBEsol": 199.6, "LDA": 199.3, "HSE06": 234.8}], "agreement": {"margin": 2.0, "all methods": {"on_each_member's_sign": {"agree": 5, "disagree": 0}, "on_each_pair's_order": {"agree": 9, "disagree": 0, "too_close_to_tell": 1}}, "r²SCAN against r²SCAN+rVV10": {"on_each_member's_sign": {"agree": 5, "disagree": 0}, "on_each_pair's_order": {"agree": 9, "disagree": 0, "too_close_to_tell": 1}, "mean_difference": 8.86, "mean_absolute_difference_as_percent_of_the_mean_size": 4.2, "mean_absolute_difference_in_changes_between_members_as_percent_of_their_mean_size": 1.0}, "PBEsol against r²SCAN+rVV10": {"on_each_member's_sign": {"agree": 5, "disagree": 0}, "on_each_pair's_order": {"agree": 9, "disagree": 0, "too_close_to_tell": 1}, "mean_difference": -34.9, "mean_absolute_difference_as_percent_of_the_mean_size": 16.7, "mean_absolute_difference_in_changes_between_members_as_percent_of_their_mean_size": 17.9}, "LDA against r²SCAN+rVV10": {"on_each_member's_sign": {"agree": 5, "disagree": 0}, "on_each_pair's_order": {"agree": 9, "disagree": 0, "too_close_to_tell": 1}, "mean_difference": -36.1, "mean_absolute_difference_as_percent_of_the_mean_size": 17.3, "mean_absolute_difference_in_changes_between_members_as_percent_of_their_mean_size": 16.6}, "HSE06 against r²SCAN+rVV10": {"on_each_member's_sign": {"agree": 5, "disagree": 0}, "on_each_pair's_order": {"agree": 9, "disagree": 0, "too_close_to_tell": 1}, "mean_difference": -3.82, "mean_absolute_difference_as_percent_of_the_mean_size": 1.8, "mean_absolute_difference_in_changes_between_members_as_percent_of_their_mean_size": 3.4}}}, {"quantity": "the barrier on the lowest free path found, in meV per formula unit", "methods_and_checks": ["DFT, from structures that the learned potential PET-MAD proposed. Each semilocal functional has its own relaxations, and any other method is a single point on those of r²SCAN+rVV10. A barrier is its top over the starting state, so it leaves out the larger climb from any lower structure on the way. On a free path the rows of atoms needn't reverse in step, so its barrier depends on the cell's size. The main method is r²SCAN+rVV10. The other methods have only the saddle that is highest in the main one. Barriers have no measured values. The nearest checks against measurements follow, for r²SCAN+rVV10. The steepest slope of a uniform reversal's energy against its polarisation, in stress-free cells, against alloy films' coercive fields: 4.0 times as large on 9 values (mark 50%). This missed our marks. In clamped AlScN it's 6 times. Films switch by nuclei and moving walls. That slope's relative changes, against those of coercive fields: the changes are 39% off; 12 of 14 go the right way. This met our marks."], "members": [{"member": "Mg", "r²SCAN+rVV10": 85.9, "r²SCAN": 82.2, "PBEsol": 84.2, "LDA": 87.5, "HSE06": 83.0}, {"member": "Ca", "r²SCAN+rVV10": 81.3, "r²SCAN": 77.8, "PBEsol": 79.9, "LDA": 83.0, "HSE06": 78.5}, {"member": "Zn", "r²SCAN+rVV10": 84.2, "r²SCAN": 80.6, "PBEsol": 82.5, "LDA": 85.9, "HSE06": 81.2}, {"member": "Be", "r²SCAN+rVV10": 82.1, "r²SCAN": 78.8, "PBEsol": 80.3, "LDA": 83.2, "HSE06": 79.0}, {"member": "Sr", "r²SCAN+rVV10": 77.3, "r²SCAN": 74.0, "PBEsol": 75.5, "LDA": 78.4, "HSE06": 74.3}], "agreement": {"margin": 2.0, "all methods": {"on_each_member's_sign": {"agree": 5, "disagree": 0}, "on_each_pair's_order": {"agree": 7, "disagree": 0, "too_close_to_tell": 3}}, "r²SCAN against r²SCAN+rVV10": {"on_each_member's_sign": {"agree": 5, "disagree": 0}, "on_each_pair's_order": {"agree": 7, "disagree": 0, "too_close_to_tell": 3}, "mean_difference": -3.48, "mean_absolute_difference_as_percent_of_the_mean_size": 4.2, "mean_absolute_difference_in_changes_between_members_as_percent_of_their_mean_size": 5.5}, "PBEsol against r²SCAN+rVV10": {"on_each_member's_sign": {"agree": 5, "disagree": 0}, "on_each_pair's_order": {"agree": 8, "disagree": 0, "too_close_to_tell": 2}, "mean_difference": -1.68, "mean_absolute_difference_as_percent_of_the_mean_size": 2.0, "mean_absolute_difference_in_changes_between_members_as_percent_of_their_mean_size": 4.5}, "LDA against r²SCAN+rVV10": {"on_each_member's_sign": {"agree": 5, "disagree": 0}, "on_each_pair's_order": {"agree": 8, "disagree": 0, "too_close_to_tell": 2}, "mean_difference": 1.44, "mean_absolute_difference_as_percent_of_the_mean_size": 1.8, "mean_absolute_difference_in_changes_between_members_as_percent_of_their_mean_size": 9.0}, "HSE06 against r²SCAN+rVV10": {"on_each_member's_sign": {"agree": 5, "disagree": 0}, "on_each_pair's_order": {"agree": 8, "disagree": 0, "too_close_to_tell": 2}, "mean_difference": -2.96, "mean_absolute_difference_as_percent_of_the_mean_size": 3.6, "mean_absolute_difference_in_changes_between_members_as_percent_of_their_mean_size": 3.5}}}, {"quantity": "the polarisation that reverses by the layered hexagonal structure, in μC/cm²", "methods_and_checks": ["DFT, from structures that the learned potential PET-MAD proposed. Each semilocal functional has its own relaxations, and any other method is a single point on those of r²SCAN+rVV10. The nearest checks against measurements follow, for r²SCAN+rVV10. The polarisation, against the remanent one of AlScN, AlBN, AlYN, AlGdN, GaScN and ZnMgO films: 7% off on 15 values (mark 10%); the changes are 37% off; 6 of 6 go the right way. This met our marks."], "members": [{"member": "Mg", "r²SCAN+rVV10": 130.1, "r²SCAN": 129.9, "PBEsol": 128.9, "LDA": 130.8}, {"member": "Ca", "r²SCAN+rVV10": 128.2, "r²SCAN": 128.1, "PBEsol": 127.1, "LDA": 129.0}, {"member": "Zn", "r²SCAN+rVV10": 131.1, "r²SCAN": 130.9, "PBEsol": 130.0, "LDA": 132.1}, {"member": "Be", "r²SCAN+rVV10": 132.1, "r²SCAN": 131.9, "PBEsol": 131.0, "LDA": 133.0}, {"member": "Sr", "r²SCAN+rVV10": 128.0, "r²SCAN": 127.8, "PBEsol": 126.9, "LDA": 128.9}], "agreement": {"margin": 0.3, "all methods": {"on_each_member's_sign": {"agree": 5, "disagree": 0}, "on_each_pair's_order": {"agree": 9, "disagree": 0, "too_close_to_tell": 1}}, "r²SCAN against r²SCAN+rVV10": {"on_each_member's_sign": {"agree": 5, "disagree": 0}, "on_each_pair's_order": {"agree": 9, "disagree": 0, "too_close_to_tell": 1}, "mean_difference": -0.18, "mean_absolute_difference_as_percent_of_the_mean_size": 0.1, "mean_absolute_difference_in_changes_between_members_as_percent_of_their_mean_size": 1.8}, "PBEsol against r²SCAN+rVV10": {"on_each_member's_sign": {"agree": 5, "disagree": 0}, "on_each_pair's_order": {"agree": 9, "disagree": 0, "too_close_to_tell": 1}, "mean_difference": -1.12, "mean_absolute_difference_as_percent_of_the_mean_size": 0.9, "mean_absolute_difference_in_changes_between_members_as_percent_of_their_mean_size": 1.8}, "LDA against r²SCAN+rVV10": {"on_each_member's_sign": {"agree": 5, "disagree": 0}, "on_each_pair's_order": {"agree": 9, "disagree": 0, "too_close_to_tell": 1}, "mean_difference": 0.86, "mean_absolute_difference_as_percent_of_the_mean_size": 0.7, "mean_absolute_difference_in_changes_between_members_as_percent_of_their_mean_size": 6.3}}}]}